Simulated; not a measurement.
{"what": "The least recoil energy that knocks AlF off a surface, as in sputtering and in the ion step of plasma atomic layer etching", "surface": "bare Al(111), then modified (added F: 3 in the cell, or 3.6 per nm²)", "kick": "It's given to the group AlF, led by its Al, with ligands that it shared with its neighbours, along the outward normal. All its atoms get the same velocity, whereas a real collision usually hits one. Of a recoil of the Al alone, only 59% would be the motion of the group as a whole, so its threshold could be quite different.", "series": "Other records change the material, its ending, the modifier, its coverage, the kicked atoms or the angle.", "method": "Born–Oppenheimer molecular dynamics in plane-wave PAW DFT, with r²SCAN in VASP, a cutoff of 400 eV and no dipole correction. It has a shifted 2×2 mesh, Gaussian smearing of 0.2 eV, whose free energy it follows, and the PAW files Al and F.", "search": "The kicked atoms are given one common velocity, and the rest start still, at 0 K. Velocity Verlet moves them on VASP's forces, with no thermostat and a time step that keeps each move under about 0.1 Å. As bonds stretch, the electrons are solved again from spin-polarised starts, and a lower state is taken. A trial near the threshold then goes back to about where that state became the lower. The energy that it still gains is added to the outward motion of the kicked atoms and their ligands. A trial ends once the leading atom has turned back, or has come clear, with whatever it carries, by 2.5 Å more than the covalent radii's sum and at least 4 Å, or by 0.8 Å less once it's over the whole slab and pulled by under 0.2 eV/Å. One that does neither in 1.6 ps or 700 steps, or that nears the slab's next image, counts as not leaving. One that is clear counts as leaving if it has energy to spare. That is its kinetic energy along the normal, less the binding that remains and the numerical drift of the total energy, of which a hot molecule, or one with atoms that weren't kicked, is charged only its rise's share. The binding comes from the slab and the fragment calculated apart, each neutral and as it stands. Kicks are tried until one that takes it off and one that doesn't lie within 6%. That assumes that a stronger kick never does less, which can fail where the atom runs into others or can take them with it. Where that seemed likely, a weaker kick was tried too.", "limits": "This is one site and one direction, and counts only the first flight. What leaves is taken to be neutral, and the electrons stay in their lowest state that was found. Their total spin is free to change, which a real flight may be too quick for, and would then cost more. There are no vibrations, which would spread the threshold, and no spin–orbit coupling, which would lower it for a heavy open-shell atom. It isn't the ion energy at which sputtering begins, since an ion passes on only part of its energy, and that has to be turned outwards.", "check_against_measurements": "Three thresholds in r²SCAN were checked against electron-beam damage. A threshold's largest part is the energy to free an atom, which was checked by 24 elements' cohesive energies, without zero-point or spin–orbit terms. In r²SCAN those are a mean of 0.36 eV (6%) off, and the differences between elements 0.51 eV (25%), of which 94% have the right sign. The three thresholds meet the marks that were set beforehand, but those differences miss theirs, of 20%, so a comparison between elemental solids is rough. Al's own cohesive energy is 3.61 eV, 6.5% over the measured one (Kittel, 2005). Its bonds to other elements weren't checked.", "slab": "Al₆₀F₃, over 83 Å². The slab was cut from the bulk crystal, with 5 atomic layers. The lowest 2 are held at the bulk's places. The modified layer is the lowest, in r²SCAN+rVV10 in our DFT code, of those that learned potentials proposed after 6,162 trial structures. A plasma leaves a layer that is less ordered, and often thicker. Its lattice is r²SCAN+rVV10's, from our DFT code. Its free atoms were relaxed in r²SCAN in VASP, to a largest force of 0.04 eV/Å.", "threshold_in_r²SCAN": {"eV": 4.81, "between_eV": [4.684, 4.942], "found": "as the middle of those two kicks, to within 2.7%", "the_Al_leaves_just_above_it_as": "AlF", "ratio_to_the_frozen_removal_energy": 1.26}, "the_kicked_atoms": {"about": "In r²SCAN, before the kick. Bonds are judged by distance, up to 1.25 times the covalent radii's sum, but none is counted between a compound's cations, and only one for an H on a non-metal. Bader's charges scatter by about 0.1 e between like atoms.", "kicked_mass_Da": 46.0, "depth_of_the_Al_under_the_highest_atom_Å": 3.72, "bonds_to_the_rest_Å": {"Al–Al": [2.72, 2.76, 2.77, 2.86, 2.9, 2.9, 2.94, 3.02], "F–Al": [1.78]}, "bonds_within_the_group_Å": {"Al–F": [1.89]}, "in_the_way": "Going straight, a kicked Al would pass 2.11 Å from Al 51. They're 3.02 Å apart at rest, and their covalent radii sum to 2.42. So it probably has to squeeze past, and the threshold may not be a measure of its bonds alone.", "Bader_charges_e": {"the_kicked_Al": 0.49, "the_whole_group": -0.45, "mean_of_the_atoms_that_hold_it": {"Al": 0.26}}}, "frozen_removal_energy": {"about": "The energy to take the kicked atoms far away with every atom frozen, theirs and the slab's, as single points on the r²SCAN structure. The slab and the free atoms are each neutral, and each the lowest that a few starting spins led to. The other methods start from r²SCAN's electronic states, and only rVV10 has long-range dispersion. Nothing relaxes, so it's more than a desorption energy.", "eV": {"r²SCAN": 3.83, "r²SCAN+rVV10": 4.03, "PBEsol": 3.74, "RPBE": 2.82}, "the_methods": "agree that it costs energy", "spread_eV": 1.21, "spread_%_of_r²SCAN's": 31.6, "moments_in_r²SCAN_μB": {"free AlF": 0, "the slab that is left": 0.0}}, "trials_in_r²SCAN": [{"kick_eV": 4.684, "outcome": "the Al turned back", "after_fs": 372, "steps_calculated": 122, "highest_rise_of_the_group's_centre_Å": 3.56, "drift_of_the_total_energy_%_of_the_kick": -1.0}, {"kick_eV": 4.942, "outcome": "AlF leaves", "after_fs": 234, "steps_calculated": 81, "highest_rise_of_the_group's_centre_Å": 4.24, "kinetic_energy_along_the_normal_eV": 0.18, "binding_that_remains_eV": 0.07, "spare_eV": 0.12, "drift_of_the_total_energy_%_of_the_kick": -0.3}, {"kick_eV": 5.215, "outcome": "AlF leaves", "after_fs": 213, "steps_calculated": 76, "highest_rise_of_the_group's_centre_Å": 4.62, "kinetic_energy_along_the_normal_eV": 0.43, "binding_that_remains_eV": 0.05, "spare_eV": 0.37, "drift_of_the_total_energy_%_of_the_kick": 0.2}, {"kick_eV": 5.655, "outcome": "AlF leaves", "after_fs": 149, "steps_calculated": 59, "highest_rise_of_the_group's_centre_Å": 4.17, "kinetic_energy_along_the_normal_eV": 0.89, "binding_that_remains_eV": 0.1, "spare_eV": 0.77, "drift_of_the_total_energy_%_of_the_kick": 0.3}], "the_slowest_flight_that_left": {"about": "In r²SCAN, after the kick of 4.942 eV. The rise, the kinetic energy and the pull are along the normal, for the centre of mass of the kicked atoms with any ligands that hung on them, less any that have broken away. Their moment is that within the PAW spheres, which hold only part of it.", "columns": ["fs", "rise_Å", "kinetic_energy_eV", "the_cell's_potential_energy_eV", "pull_back_eV_per_Å", "moment_μB"], "rows": [[13.07, 0.58, 4.31, 0.6, 1.98, 0.0], [23.79, 1.01, 3.3, 1.37, 2.67, 0.0], [39.96, 1.54, 2.03, 1.83, 1.89, 0.0], [57.89, 2.01, 1.32, 2.25, 1.26, 0.0], [84.41, 2.55, 0.74, 3.14, 0.8, 0.0], [113.47, 3.01, 0.46, 3.57, 0.56, 0.0], [155.97, 3.51, 0.25, 3.66, 0.19, 0.0], [208.27, 4.01, 0.2, 3.59, 0.08, 0.0]], "hardest_pull_eV_per_Å": 2.67, "at_a_rise_of_Å": 1.01, "as_AlF_comes_clear": {"angle_from_the_normal_deg": 11, "kinetic_energy_of_its_sideways_motion_eV": 0.01, "kinetic_energy_of_its_rotation_and_vibration_eV": 0.52, "kinetic_energy_of_the_slab_eV": 0.7, "largest_move_of_an_atom_of_the_slab_Å": 1.27}}, "tests_of_the_method": {"The frozen removal energy in r²SCAN on a shifted 4×4 mesh": {"eV": 3.9, "difference_eV": 0.08, "difference_%": 2.0}}, "structure": {"about": "In Å, with atoms counted from 0.", "cell": [[9.77, 0.0, 0.0], [-4.885, 8.461, 0.0], [0.0, 0.0, 27.1]], "symbols": ["Al", "Al", "Al", "Al", "Al", "Al", "Al", "Al", "Al", "Al", "Al", "Al", "Al", "Al", "Al", "Al", "Al", "Al", "Al", "Al", "Al", "Al", "Al", "Al", "Al", "Al", "Al", "Al", "Al", "Al", "Al", "Al", "Al", "Al", "Al", "Al", "Al", "Al", "Al", "Al", "Al", "Al", "Al", "Al", "Al", "Al", "Al", "Al", "Al", "Al", "Al", "Al", "Al", "Al", "Al", "Al", "Al", "Al", "Al", "Al", "F", "F", "F"], "positions": [[-1.628, 2.82, 2.0], [-1.628, 5.64, 2.0], [-4.071, 7.051, 2.0], [0.814, 1.41, 2.0], [0.814, 4.23, 2.0], [3.256, 0.0, 2.0], [3.256, 2.82, 2.0], [3.256, 5.64, 2.0], [0.814, 7.051, 2.0], [5.699, 1.41, 2.0], [5.699, 4.23, 2.0], [8.141, 0.0, 2.0], [-0.814, 1.41, 4.303], [-0.814, 4.23, 4.303], [-3.256, 5.64, 4.303], [1.628, 0.0, 4.303], [1.628, 2.82, 4.303], [-0.814, 7.051, 4.303], [4.071, 1.41, 4.303], [4.071, 4.23, 4.303], [1.628, 5.64, 4.303], [6.513, 0.0, 4.303], [6.513, 2.82, 4.303], [4.071, 7.051, 4.303], [-0.005, -0.014, 6.67], [-0.011, 2.823, 6.676], [-2.436, 4.223, 6.69], [-2.439, 7.033, 6.662], [2.445, 1.384, 6.674], [-0.002, 5.62, 6.681], [4.882, -0.016, 6.67], [4.885, 2.807, 6.687], [2.413, 4.21, 6.664], [2.423, 7.046, 6.683], [7.316, 1.402, 6.687], [4.883, 5.63, 6.674], [-4.067, 7.052, 9.007], [0.827, 1.417, 9.033], [-1.621, 2.831, 9.022], [-1.621, 5.658, 9.094], [3.271, -0.04, 9.059], [0.815, 4.24, 9.213], [0.784, 7.019, 9.147], [5.671, 1.381, 9.029], [3.239, 2.799, 9.038], [3.246, 5.641, 9.014], [8.131, -0.009, 9.018], [5.689, 4.234, 9.012], [-3.304, 5.645, 11.341], [1.637, 0.003, 11.34], [-0.824, 1.389, 11.311], [0.187, 4.331, 13.659], [-1.003, 4.183, 11.401], [1.681, 2.801, 11.581], [1.764, 5.74, 11.508], [6.533, 0.04, 11.354], [4.059, 1.383, 11.359], [4.078, 4.243, 11.337], [4.122, 7.089, 11.363], [6.436, 2.789, 11.35], [1.283, 5.703, 13.339], [1.426, 3.061, 13.453], [-0.306, 4.354, 15.231]], "held_atoms": [0, 1, 2, 3, 4, 5, 6, 7, 8, 9, 10, 11, 12, 13, 14, 15, 16, 17, 18, 19, 20, 21, 22, 23], "kicked_atoms": [54, 60], "direction_of_the_kick": [0, 0, 1], "moves_of_over_0.2_Å_by_the_end_of_the_trial_at_4.942_eV": {"Al 38": [0.02, 0.06, 0.2], "Al 41": [0.07, 0.01, 0.5], "Al 48": [-0.09, 0.09, 0.21], "Al 49": [-0.13, -0.06, 0.19], "Al 50": [0.08, 0.11, 0.29], "Al 51": [-0.53, -1.12, 0.14], "Al 52": [-0.02, 0.12, 0.22], "Al 53": [0.21, 0.02, 0.33], "Al 54": [0.92, 0.79, 5.68], "Al 56": [0.09, -0.07, 0.18], "Al 58": [-0.28, 0.0, 0.08], "F 60": [1.08, 1.06, 2.2], "F 61": [0.09, 0.21, 0.17], "F 62": [-0.25, -1.22, 0.22]}}, "run_times": ["r²SCAN relaxation in VASP (63 atoms): 1,014 s on 32 vCPUs (AMD EPYC).", "single point in VASP (r²SCAN), 7 runs (61 to 63 atoms): 120 to 1,782 s each on 32 vCPUs (AMD EPYC, Intel Xeon).", "single points of a free atom or molecule in VASP, in several spin states (r²SCAN), 4 runs (2 atoms): 40 to 88 s each on 16 vCPUs (AMD EPYC, Intel Xeon).", "a leg of a r²SCAN trajectory in VASP, 6 runs (63 atoms): 539 to 6,229 s each on 32 vCPUs (AMD EPYC, Intel Xeon).", "single points in VASP (r²SCAN, r²SCAN+rVV10, PBEsol, RPBE), 2 runs (61 to 63 atoms): 242 to 245 s each on 32 vCPUs (AMD EPYC).", "single points of a free atom or molecule in VASP, in several spin states (r²SCAN, r²SCAN+rVV10, PBEsol, RPBE) (2 atoms): 66 s on 16 vCPUs (AMD EPYC).", "r²SCAN single point in VASP, with Bader's charges by critic2 (63 atoms): 133 s on 32 vCPUs (Intel Xeon)."]}